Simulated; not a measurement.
{"material": "amorphous Si₀.₆Ti₀.₄O₁.₇₁N₀.₁₉ on 4H-SiC", "family": "amorphous insulators on GaN and silicon carbide", "design": {"channel": "4H-SiC", "host": "Si", "guest": "Ti", "share": 0.4, "nitrogen": 0.1}, "what": "one cell of amorphous Si₀.₆Ti₀.₄O₁.₇₁N₀.₁₉", "formula": "Ti16N8O68Si24", "method": "Quenched from the melt with the learned potential PET-MAD, which also gave the vibrations, and relaxed with its cell in r²SCAN (our DFT code). The gap with vibrations is from one snapshot, so its difference from the gap at rest is noisy. A gap is at Γ. It passes over one filled level for every 20 anions, and up to as many empty ones that are spread over fewer than ten atoms. The optical permittivity is from r²SCAN in VASP.", "check_against_measurements": {"summary": "Barriers for holes were compared with 18 photoemission values from three groups, mostly of simple oxides on GaN. A change of insulator within one group's values was 0.63 eV off, against 1.03 eV for predicting no change, but among the metal oxides alone it was hardly better than predicting no change. Barriers for electrons failed the same check (1.6 eV off, no better than no change), and oxynitrides, the interface's own dipole and the other properties are unchecked.", "properties": {"barrier for holes": {"bar": "missed, with an error in a change of 0.63 eV, where 0.5 was allowed and predicting no change gives 1.03", "least_change_taken_as_resolved": "0.65 eV"}}, "failed": {"barrier for electrons": "an error in a change of 1.63 eV, against a bar of 0.50 and 1.60 for predicting no change"}}, "known_limit": "Against 12 measured cases on GaN and SiC, ten of this method's conduction edges were within about 0.8 eV, as often high as low. MgO's was about 3 eV too low, and that of an oxide of Al and Ti 1.5 eV too high. So a change in the barrier for electrons between insulators was no better than predicting none.", "caveats": ["By our own rule, a cell is partly crystallised if its cations' strongest Bragg peak is over half a perfect crystal's. Glassy ones have 0.15 to 0.4 of it, and some lie between.", "The hybrid's gaps of these glasses can miss those of real films by about 2 eV either way. Silica's is 9.9 eV against a measured 8.9 (Afanas'ev and Stesmans, 2000), and MgO's barriers on GaN are 2.3 eV for holes and 0.1 for electrons, against a measured 1.2 and 2.8 (Supardan and colleagues, 2019)."], "quench_ps": 14.4, "partly_crystallised": false, "density_g_cm3": 2.579, "optical_permittivity_zz": 3.097, "gap_ev": {"r2scan": 3.664, "hse06": 4.698, "dielectric_dependent_pbe0": 6.139, "dielectric_dependent_pbe0_with_vibrations": 5.906}, "cations": {"Si": {"anions_around": 4.0, "median_bond_angstrom": 1.627}, "Ti": {"anions_around": 4.812, "median_bond_angstrom": 1.85}}, "largest_force_left_ev_angstrom": 0.024, "structure_from_learned_potential": {"lattice_angstrom": [[11.925, 0.0, 0.0], [0.0, 11.925, 0.0], [0.0, 0.0, 11.925]], "sites_fractional": [["Si", 0.8735, 0.501, 0.3927], ["O", 0.7751, 0.9107, 0.9512], ["O", 0.5423, 0.5063, 0.947], ["O", 0.2845, 0.3377, 0.6481], ["O", 0.4817, 0.9226, 0.4922], ["O", 0.3417, 0.5594, 0.0323], ["Si", 0.0392, 0.7346, 0.092], ["Si", 0.6529, 0.4749, 0.52], ["O", 0.1429, 0.5254, 0.6033], ["Ti", 0.6915, 0.8666, 0.2497], ["O", 0.4075, 0.1192, 0.1317], ["O", 0.2267, 0.3589, 0.4292], ["Ti", 0.2974, 0.0043, 0.1251], ["Ti", 0.3883, 0.8393, 0.9539], ["O", 0.481, 0.8441, 0.7045], ["O", 0.4824, 0.1746, 0.9321], ["O", 0.6817, 0.5488, 0.0966], ["Ti", 0.1381, 0.8781, 0.3162], ["O", 0.8464, 0.097, 0.4562], ["O", 0.6313, 0.5417, 0.6398], ["Si", 0.2938, 0.6799, 0.3464], ["Si", 0.8566, 0.4348, 0.7743], ["O", 0.8938, 0.3758, 0.3444], ["O", 0.3997, 0.7643, 0.3414], ["Si", 0.7261, 0.1818, 0.9537], ["Si", 0.41, 0.2218, 0.0419], ["O", 0.1548, 0.671, 0.0543], ["N", 0.6333, 0.7089, 0.8095], ["O", 0.9469, 0.4686, 0.6784], ["O", 0.1869, 0.7508, 0.3864], ["O", 0.7527, 0.9947, 0.2918], ["O", 0.8907, 0.3544, 0.1118], ["O", 0.1749, 0.4493, 0.1232], ["O", 0.525, 0.3172, 0.7265], ["Ti", 0.2767, 0.9732, 0.7568], ["Ti", 0.4003, 0.3957, 0.7236], ["O", 0.3261, 0.5808, 0.4397], ["O", 0.3978, 0.5139, 0.6151], ["O", 0.9965, 0.683, 0.6415], ["Si", 0.9171, 0.2987, 0.2358], ["Si", 0.2317, 0.5736, 0.1099], ["O", 0.9765, 0.8084, 0.9955], ["Ti", 0.5707, 0.3093, 0.3778], ["O", 0.2763, 0.2446, 0.0056], ["N", 0.4218, 0.0535, 0.7379], ["O", 0.6114, 0.8033, 0.3607], ["Ti", 0.6553, 0.2721, 0.661], ["Si", 0.5906, 0.8426, 0.7857], ["O", 0.0902, 0.9711, 0.4316], ["O", 0.0598, 0.8174, 0.1984], ["Si", 0.6571, 0.9533, 0.0059], ["Si", 0.1654, 0.0521, 0.5161], ["Ti", 0.2547, 0.4487, 0.5451], ["Ti", 0.5198, 0.9775, 0.6313], ["O", 0.982, 0.5423, 0.4638], ["Si", 0.8557, 0.8008, 0.9332], ["N", 0.653, 0.3318, 0.5225], ["O", 0.2442, 0.1382, 0.4455], ["Ti", 0.9306, 0.0348, 0.5656], ["Si", 0.7715, 0.1181, 0.3438], ["Si", 0.7055, 0.6276, 0.7169], ["O", 0.2718, 0.6144, 0.2323], ["Si", 0.4621, 0.0529, 0.8745], ["O", 0.0495, 0.2713, 0.2305], ["O", 0.3525, 0.0057, 0.9448], ["O", 0.8862, 0.7947, 0.8013], ["O", 0.9165, 0.3995, 0.8918], ["O", 0.7786, 0.3347, 0.7293], ["O", 0.7764, 0.5133, 0.4849], ["N", 0.6682, 0.9302, 0.7067], ["N", 0.1636, 0.0631, 0.0779], ["O", 0.6919, 0.1384, 0.8269], ["O", 0.2662, 0.2533, 0.2454], ["O", 0.6777, 0.0842, 0.0346], ["O", 0.7963, 0.7724, 0.2034], ["O", 0.6804, 0.3022, 0.9951], ["Ti", 0.8122, 0.6318, 0.15], ["O", 0.4948, 0.7002, 0.5229], ["O", 0.7802, 0.5459, 0.7987], ["Ti", 0.6203, 0.6438, 0.9611], ["Ti", 0.1673, 0.2984, 0.1401], ["O", 0.8617, 0.193, 0.9575], ["O", 0.4259, 0.2622, 0.3967], ["O", 0.6163, 0.8927, 0.1189], ["O", 0.8526, 0.0782, 0.6902], ["O", 0.3534, 0.4264, 0.8627], ["O", 0.0615, 0.1115, 0.5826], ["O", 0.6378, 0.1168, 0.6247], ["O", 0.5045, 0.7283, 0.9903], ["O", 0.0621, 0.2652, 0.9981], ["O", 0.236, 0.9777, 0.6069], ["O", 0.833, 0.5711, 0.2867], ["O", 0.781, 0.7045, 0.634], ["O", 0.2934, 0.8354, 0.8335], ["Si", 0.8959, 0.7714, 0.6673], ["Si", 0.0109, 0.5565, 0.5966], ["O", 0.6175, 0.3599, 0.2351], ["N", 0.543, 0.4912, 0.4319], ["O", 0.3229, 0.8514, 0.0835], ["N", 0.5503, 0.933, 0.9046], ["Si", 0.4163, 0.4606, 0.9778], ["O", 0.2541, 0.9554, 0.2677], ["Si", 0.7232, 0.0573, 0.7187], ["Si", 0.9312, 0.306, 0.9891], ["Ti", 0.613, 0.4012, 0.091], ["Si", 0.2912, 0.2478, 0.3795], ["N", 0.4553, 0.3551, 0.0666], ["O", 0.6517, 0.1778, 0.3643], ["O", 0.7796, 0.7002, 0.9883], ["O", 0.9586, 0.6273, 0.1143], ["Si", 0.4539, 0.5731, 0.5003], ["O", 0.918, 0.8827, 0.594], ["O", 0.8435, 0.1871, 0.2508], ["Ti", 0.1625, 0.1415, 0.9541], ["Si", 0.4963, 0.8019, 0.4308], ["O", 0.1722, 0.0625, 0.8208]]}, "structure_after_r2scan": {"lattice_angstrom": [[12.153, -0.027, -0.035], [-0.027, 11.805, -0.002], [-0.035, -0.002, 11.851]], "sites_fractional": [["Si", 0.8722, 0.5056, 0.3951], ["O", 0.7723, 0.9083, 0.9578], ["O", 0.5374, 0.5069, 0.9473], ["O", 0.2846, 0.3406, 0.6441], ["O", 0.4834, 0.9252, 0.4885], ["O", 0.3367, 0.5607, 0.0287], ["Si", 0.034, 0.7278, 0.0964], ["Si", 0.6536, 0.4727, 0.5205], ["O", 0.1424, 0.5319, 0.5962], ["Ti", 0.6936, 0.8698, 0.2518], ["O", 0.4031, 0.117, 0.131], ["O", 0.2272, 0.3627, 0.4253], ["Ti", 0.2968, 0.9994, 0.1239], ["Ti", 0.3925, 0.8352, 0.9533], ["O", 0.4886, 0.8418, 0.6998], ["O", 0.4795, 0.1733, 0.9333], ["O", 0.6771, 0.549, 0.0982], ["Ti", 0.1409, 0.8757, 0.3166], ["O", 0.8463, 0.1043, 0.4594], ["O", 0.6345, 0.5426, 0.6395], ["Si", 0.2989, 0.6807, 0.3432], ["Si", 0.8603, 0.4355, 0.7693], ["O", 0.9125, 0.3887, 0.3383], ["O", 0.404, 0.7649, 0.3367], ["Si", 0.7257, 0.1849, 0.9562], ["Si", 0.4056, 0.2208, 0.041], ["O", 0.1457, 0.6639, 0.0538], ["N", 0.6366, 0.7076, 0.8102], ["O", 0.9513, 0.4685, 0.6749], ["O", 0.1951, 0.7504, 0.3882], ["O", 0.7565, 0.9995, 0.2924], ["O", 0.8985, 0.358, 0.1084], ["O", 0.1757, 0.4451, 0.1232], ["O", 0.5211, 0.3129, 0.7354], ["Ti", 0.281, 0.9687, 0.7547], ["Ti", 0.4012, 0.3947, 0.7207], ["O", 0.3324, 0.5787, 0.4343], ["O", 0.4014, 0.5127, 0.6109], ["O", 0.9968, 0.6876, 0.6507], ["Si", 0.9228, 0.3028, 0.2338], ["Si", 0.2291, 0.5717, 0.1077], ["O", 0.9712, 0.8022, 0.9998], ["Ti", 0.5652, 0.3074, 0.3782], ["O", 0.2745, 0.2428, 0.0021], ["N", 0.4237, 0.0498, 0.7366], ["O", 0.6137, 0.804, 0.3614], ["Ti", 0.6503, 0.2739, 0.6676], ["Si", 0.5936, 0.8417, 0.7855], ["O", 0.0924, 0.9701, 0.4298], ["O", 0.0607, 0.8123, 0.201], ["Si", 0.6558, 0.9532, 0.0083], ["Si", 0.1638, 0.0505, 0.5175], ["Ti", 0.2548, 0.454, 0.5419], ["Ti", 0.5232, 0.9781, 0.6299], ["O", 0.9742, 0.5608, 0.4651], ["Si", 0.8522, 0.7987, 0.9369], ["N", 0.6386, 0.329, 0.5277], ["O", 0.2405, 0.1405, 0.4492], ["Ti", 0.9281, 0.0401, 0.5707], ["Si", 0.7714, 0.1244, 0.3463], ["Si", 0.7094, 0.6285, 0.7166], ["O", 0.2717, 0.616, 0.2287], ["Si", 0.4628, 0.0507, 0.8743], ["O", 0.0493, 0.2616, 0.2267], ["O", 0.3549, 0.0007, 0.9421], ["O", 0.8815, 0.7995, 0.8041], ["O", 0.9203, 0.3973, 0.8863], ["O", 0.7779, 0.3381, 0.7244], ["O", 0.7804, 0.4919, 0.4907], ["N", 0.6699, 0.9314, 0.7087], ["N", 0.1663, 0.0578, 0.0725], ["O", 0.6912, 0.1437, 0.8276], ["O", 0.2636, 0.2472, 0.2454], ["O", 0.6773, 0.0857, 0.0357], ["O", 0.7965, 0.7769, 0.2009], ["O", 0.6785, 0.3053, 0.997], ["Ti", 0.8072, 0.6316, 0.1543], ["O", 0.4959, 0.7008, 0.5204], ["O", 0.7873, 0.548, 0.7958], ["Ti", 0.6199, 0.6418, 0.9626], ["Ti", 0.1666, 0.2927, 0.1394], ["O", 0.8588, 0.194, 0.96], ["O", 0.4217, 0.2623, 0.3976], ["O", 0.6146, 0.8954, 0.1232], ["O", 0.851, 0.0826, 0.6947], ["O", 0.3521, 0.4292, 0.8584], ["O", 0.0619, 0.109, 0.5854], ["O", 0.6383, 0.118, 0.6257], ["O", 0.5092, 0.7283, 0.9933], ["O", 0.0617, 0.2603, 0.9936], ["O", 0.2364, 0.9746, 0.6053], ["O", 0.8153, 0.5762, 0.2961], ["O", 0.7833, 0.7061, 0.6324], ["O", 0.3037, 0.829, 0.8285], ["Si", 0.895, 0.7743, 0.6702], ["Si", 0.0122, 0.5629, 0.5971], ["O", 0.6123, 0.3591, 0.2358], ["N", 0.5485, 0.4929, 0.429], ["O", 0.3232, 0.8456, 0.0813], ["N", 0.5516, 0.9321, 0.9054], ["Si", 0.4125, 0.4615, 0.9762], ["O", 0.2552, 0.9528, 0.2673], ["Si", 0.7233, 0.0597, 0.7205], ["Si", 0.9343, 0.3051, 0.9861], ["Ti", 0.6066, 0.402, 0.0924], ["Si", 0.2893, 0.2479, 0.3802], ["N", 0.4503, 0.3556, 0.0665], ["O", 0.6513, 0.1789, 0.3669], ["O", 0.7792, 0.6944, 0.9894], ["O", 0.9529, 0.6223, 0.1262], ["Si", 0.4575, 0.5722, 0.4961], ["O", 0.9169, 0.8865, 0.5956], ["O", 0.8395, 0.199, 0.2549], ["Ti", 0.1626, 0.1387, 0.9487], ["Si", 0.4985, 0.8031, 0.4279], ["O", 0.1764, 0.0573, 0.8177]]}, "run_times": ["r²SCAN and HSE06 on the channel's crystal in our DFT code (8 atoms): 8 s on 16 vCPUs (Intel Xeon).", "melt, quench and vibrations of the glass with PET-MAD, 6 runs (116 atoms): 1,697 to 2,317 s each on 4 vCPUs (AMD EPYC, Intel Xeon).", "r²SCAN relaxation of the glass in our DFT code, 6 runs (116 atoms): 208 to 825 s each on 16 vCPUs (AMD EPYC, Intel Xeon).", "levels of the glass in our DFT code, once with HSE06 and twice with dielectric-dependent PBE0, 6 runs (116 atoms): 332 to 835 s each on 16 vCPUs (AMD EPYC, Intel Xeon).", "melt and quench of the insulator on the channel with PET-MAD, 10 runs (281 atoms): 696 to 1,962 s each on 16 vCPUs (AMD EPYC, Intel Xeon).", "r²SCAN relaxation of the stack in our DFT code, 10 runs (377 atoms): 299 to 570 s each on 16 vCPUs (Intel Xeon)."]}